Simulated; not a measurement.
{"formula": "NaAg2SnCl8", "space_group": "P2/m", "property": "altermagnetism and spin splitting", "method": {"name": "r²SCAN+rVV10", "program": "dft", "known_error": "Its classing of a given order agreed with a second analysis for all 137 antiferromagnets in our tests, so it is as sure as the calculated order and structure."}, "notes": ["These values belong to the calculated collinear order, which may well not be the real one, and another order would have others.", "The values leave out spin–orbit coupling.", "The remaining notes are on the crystal's structure and ground state.", "r²SCAN+rVV10 can choose the wrong magnetic order, or give one to a crystal that really has none."], "caution": "The crystal's structure or ground state is in some doubt; see the notes after the results.", "structure": {"cell": {"a": 6.031, "b": 7.757, "c": 6.354, "beta": 95.45}, "sites": [["Na", "1a", 0, 0, 0], ["Ag", "2l", 0.5, 0.2403, 0.5], ["Sn", "1b", 0, 0.5, 0], ["Cl", "2m", 0.2478, 0, 0.3687], ["Cl", "2n", 0.2619, 0.5, 0.3413], ["Cl", "4o", 0.225, 0.2786, 0.8553]], "relaxed_in": "r²SCAN+rVV10", "starting_structure": "a calculated one from the Alexandria database"}, "values": {"is_altermagnet": false, "largest_spin_moment_within_a_sphere_μB": 0.21}, "ground_state": {"method": "r²SCAN+rVV10", "program": "dft", "energy_above_hull_meV_per_atom": 41, "magnetic_order": "antiferromagnetic", "kind_of_order_is_decided_in_this_method": false}, "notes_on_the_results": {"notes": ["In the calculated order, spins are parallel out to 4.03 Å, and opposed in all of the Ag–Ag pairs at 6.03 Å and in none at 6.35 Å. The real crystal's pattern can be another.", "It isn't an altermagnet, since a translation takes one spin's atoms to the other's, which makes the two spins' bands the same at every k-point. None of the orders that were searched is one.", "The remaining notes are on the crystal's structure and ground state.", "The crystal's strongest bonds, judged by their lengths, formed layers before its relaxation, and now form a three-dimensional network.", "The magnetic order is undecided, since the lowest states are too close to rank with confidence.", "In r²SCAN+rVV10, a gap as narrow as this crystal's is often half the real one, or less."]}}